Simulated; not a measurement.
{"property": "formation energy and charge levels of a defect in a 2D semiconductor or insulator", "host": "monolayer MoS₂ (2H) under 4% biaxial tension", "formula": "MoS2", "defect": "an interstitial of Ti inside the layer", "symbol": "Ti_i", "series": ["Interstitials in monolayer MoS₂ under 4% biaxial tension, with what is put in changing", "Ti_i in monolayer MoS₂, with the biaxial strain changing"], "method": "Plane-wave PAW DFT in our DFT code, on a free-standing monolayer that repeats only in its plane, with no symmetry and no vibrations. r²SCAN+rVV10 made 116 rough relaxations in a cell of 48 sites at one k-point, from different sites, remade bonds, random moves and net spins, and from the lowest neutral shapes among 120 relaxations in a learned potential. The search had no starts from the learned potential PET-MAD. In 3,051 other cases its starts gave a neutral form over 0.1 eV (4% of a typical gap) below the other first starts' in 1.0%, and such a form of another defect in 2.4%. That test covered only neutral states. r²SCAN+rVV10 relaxed the lowest few at each charge in the main cell of 108 sites at Γ, and HSE06, which has no dispersion here, relaxed the lowest few of those, and each charge's shape at the next. r²SCAN+rVV10 also tried HSE06's lowest. rev-vdW-DF2 relaxed only r²SCAN+rVV10's lowest, or failing that HSE06's. Each of these three functionals has its own lattice, which is strained and held. Forces were brought under 0.025 eV/Å. The charges from −2 to +2 were tried. The screened hybrid is a single point on HSE06's structure. It is r²SCAN with a share of exact exchange that follows the sheet's calculated screening, from 5% at short range to 100% at long range. Spin–orbit coupling is only in the values that name it, which are single points with any moment along the normal. Each listed charge's lowest state in the main cell was tested by our DFT code's search for lower electronic states. A charged cell is corrected to a lone defect by our own form of the dielectric-slab correction (after Komsa and others, Phys. Rev. X 4, 031044), with r²SCAN+rVV10's static polarisabilities and the far atoms' potentials.", "lab_check_and_known_error": "This kind missed its lab check for levels, sites and ionisation energies, and passed it for the type of doping. The levels were measured by tunnelling in Mo and W dichalcogenides on substrates, while these sheets are free, and are themselves uncertain by 0.1 to 0.35 eV. With spin–orbit shifts added, HSE06's one-electron levels missed 21 measured depths by 0.30 eV on average (14% of the gap, against a mark of 10%), mostly by being shallower, and ordered 87% of clearly different pairs rightly. Its charge transition levels missed 12 by 0.29 eV (15%), the screened hybrid's by 0.27 (14%), and both ordered only 55% rightly. HSE06 had the measured type of doping in 24 of 26 cases, and the site, shape or spin in 10 of 14, some of them measured on thicker crystals, and two hosts' ionisation energies missed by 3% on average. Before doubtful measurements were set aside those were 25 of 29, 10 of 15 and, for three hosts, 6%. No formation energy was checked against a measurement. In r²SCAN+rVV10, and mostly in Mo and W dichalcogenides, a cell about twice as large moved formation energies and levels by 0.02 eV on average (under 1% of the mean energy or gap), though a shallow carrier's can move by 0.2. In that functional VASP repeated 49 formation energies to 0.02 eV on average (0.7% of their mean size), and 99 levels to under 0.01 eV (0.3% of the gap). In 59 cases from across this kind, a search with three times the starts found an HSE06 state that was over 0.1 eV lower (4% of a typical gap) at 10 of 195 charges, by up to 0.85 eV, though at none in a Mo or W dichalcogenide.", "definitions": "A defect counts as named while its guests stay near their sites and no other atom leaves its own by most of a bond. Other defects of the same atoms, such as swaps, weren't searched in full. Charge transition levels are thermodynamic, between the lowest shapes and spins found at each charge, and include the weakly screened energy of charging a sheet in vacuum. Of the band gaps, only the screened hybrid's and G₀W₀'s have that energy too, so a level just beyond another method's edge (a negative depth) can be inside a free sheet's gap. The screened hybrid's depths can be a few tenths of an eV too large, as its gap is mostly wider than G₀W₀'s and lacks spin–orbit coupling. A substrate or a dielectric would narrow the gap, and make donors and acceptors shallower. A carrier spreads over the cell if its mean weight on the outer half of the atoms is over 60% of that on all. A charge that is only such a carrier isn't counted, and a method that doesn't hold a charge has no value for its levels. A defect that is positive at mid-gap acts as a donor, and one that is negative as an acceptor, while a neutral one may still be a deep trap. There two charges are given where a level lies within 0.1 eV, and a neutral defect's spread carrier counts as given up. The screening length is 2π times the in-plane polarisability. One-electron levels are Kohn–Sham eigenvalues above that method's valence band, aligned by the far atoms with no charge correction. They're among the ten bands on either side of the last filled one, less those that spread over the cell. Without spin or spin–orbit coupling each holds two electrons. HSE06's solid reservoirs have r²SCAN+rVV10's cells, which are scaled to its own minimum unless they hold layers, chains or molecules. In a limit that is rich in one of the host's elements, the monolayer sets the other's, and no further compound is considered. A method in which the monolayer is unstable against its elements has no such limits. Heights count from the bent sheet, and nearest atoms are in Å from the defect's middle, with z along the normal. Moments are Hirshfeld's. A small v is a vacancy.", "notes": ["In HSE06 and r²SCAN+rVV10 neutral Ti_i is metastable, since the same atoms are lower as another defect, which is described at the end. No barrier between them was calculated, and no other neutral value is of that form.", "In HSE06 the level to the charge +2 lies well inside the valence band, and isn't listed.", "In HSE06 the level to the charge -2 lies well inside the conduction band, and isn't listed.", "In the screened hybrid the charge +1 is stable over less than 0.15 eV, which is within the method's error.", "In HSE06 the charge -1 is stable over less than 0.15 eV, which is within the method's error."], "host_values": {"lattice_constants_Å": {"HSE06": [3.276], "r²SCAN+rVV10": [3.299], "rev-vdW-DF2": [3.297]}, "bonds_in_HSE06_Å": {"Mo–S": [2.42]}, "band_gap_eV": {"HSE06": 1.29, "screened hybrid": 1.76, "r²SCAN+rVV10": 0.88, "rev-vdW-DF2": 0.9, "r²SCAN+rVV10 with spin–orbit coupling": 0.88}, "valence_band_from_the_vacuum_eV": {"HSE06": -6.16, "screened hybrid": -6.36, "r²SCAN+rVV10": -5.9, "rev-vdW-DF2": -5.94, "r²SCAN+rVV10 with spin–orbit coupling": -5.9}, "static_screening_length_in_r²SCAN+rVV10_Å": 46.4, "formation_energy_eV_per_formula_unit": {"HSE06": -2.77, "r²SCAN+rVV10": -2.63, "rev-vdW-DF2": -2.54}}, "formation_energy_when_neutral_eV": {"caution": "Some of these results are doubtful; see the notes after them.", "from hcp Ti": {"HSE06": 1.44, "r²SCAN+rVV10": 1.64, "rev-vdW-DF2": 1.9}, "notes_on_the_results": {"caution": ["At the charge 0 the same atoms were 0.1 eV lower as another defect, in HSE06, which isn't counted."]}}, "energy_released_as_the_free_neutral_atom_joins_the_sheet_eV": {"HSE06": 2.65, "r²SCAN+rVV10": 3.24, "rev-vdW-DF2": 3.51}, "charge_with_the_Fermi_level_at_mid_gap": {"HSE06": "0", "screened hybrid": "0", "r²SCAN+rVV10": "0", "rev-vdW-DF2": "0"}, "charges_stable_within_the_gap": {"HSE06": [0, -1], "screened hybrid": [1, 0, -1]}, "charge_transition_levels": [{"transition": "(+1/0)", "caution": "Some of these results are doubtful; see the notes after them.", "from_the_vacuum_eV": {"HSE06": -6.29, "screened hybrid": -6.22, "r²SCAN+rVV10": -6.22, "rev-vdW-DF2": -6.25, "r²SCAN+rVV10 with spin–orbit coupling": -6.21}, "above_the_valence_band_eV": {"HSE06": -0.14, "screened hybrid": 0.14, "r²SCAN+rVV10": -0.31, "rev-vdW-DF2": -0.31, "r²SCAN+rVV10 with spin–orbit coupling": -0.32}, "below_the_conduction_band_eV": {"HSE06": 1.43, "screened hybrid": 1.62, "r²SCAN+rVV10": 1.19, "rev-vdW-DF2": 1.22, "r²SCAN+rVV10 with spin–orbit coupling": 1.19}, "notes_on_the_results": {"caution": ["At the charge 0 the same atoms were 0.1 eV lower as another defect, in HSE06, which isn't counted."]}}, {"transition": "(0/-1)", "caution": "Some of these results are doubtful; see the notes after them.", "from_the_vacuum_eV": {"HSE06": -4.9, "screened hybrid": -4.82, "r²SCAN+rVV10": -4.86, "rev-vdW-DF2": -4.8, "r²SCAN+rVV10 with spin–orbit coupling": -4.86}, "above_the_valence_band_eV": {"HSE06": 1.25, "screened hybrid": 1.54, "r²SCAN+rVV10": 1.04, "rev-vdW-DF2": 1.14, "r²SCAN+rVV10 with spin–orbit coupling": 1.04}, "below_the_conduction_band_eV": {"HSE06": 0.03, "screened hybrid": 0.22, "r²SCAN+rVV10": -0.16, "rev-vdW-DF2": -0.24, "r²SCAN+rVV10 with spin–orbit coupling": -0.17}, "notes_on_the_results": {"caution": ["At the charge 0 the same atoms were 0.1 eV lower as another defect, in HSE06, which isn't counted."]}}], "agreement_of_the_methods": "HSE06, r²SCAN+rVV10 and rev-vdW-DF2 agree on the sign of the formation energy from the elements, and span 0.46 eV, or 24% of the largest. HSE06, screened hybrid, r²SCAN+rVV10 and rev-vdW-DF2 agree on its charge at mid-gap. From the vacuum, the 4 functionals' (+1/0) levels span 0.07 eV, or 5% of HSE06's gap. From the vacuum, the 4 functionals' (0/-1) levels span 0.10 eV, or 8% of HSE06's gap.", "states": [{"charge": 1, "method": "HSE06", "net_spin_μB": 1, "structure": "One Mo lies in the sheet's middle plane, in a hollow, with 6 S at 2.42 (×4) and 2.46 (×2) Å, 1 Ti at 2.44 Å and 2 Mo at 2.44 Å. One Ti lies 0.66 Å sideways from a site of Mo, with 6 S at 2.24 (×2) and 2.88 (×4) Å and 5 Mo at 2.44, 2.86 (×2) and 3.42 (×2) Å.", "largest_moments_μB": ["Mo 0.48", "Ti 0.40"], "Bader_charges_e": ["Mo +1.05", "Ti +1.54"], "one_electron_levels_in_the_gap_eV": {"HSE06": ["1.11: up, empty, 74% on Mo, 23% on S", "0.64: down, empty, 55% on Mo, 23% on Ti, 22% on S", "1.17: down, empty, 78% on Mo, 21% on S"], "r²SCAN+rVV10 with spin–orbit coupling": ["0.10: empty", "0.70: empty", "0.74: empty", "0.86 (×4): empty"]}, "charge_correction_eV": 0.72, "nearest_atoms": ["Mo -1.05 0.61 0.00", "Ti 1.05 -0.61 0.00", "S 2.40 -1.38 1.62", "S 2.40 -1.38 -1.62", "S 0.45 1.77 -1.51", "S 0.45 1.77 1.50", "S -1.31 -1.27 1.50", "S -1.31 -1.27 -1.50", "Mo -1.14 3.05 0.00", "Mo -3.21 -0.54 0.00", "S -2.77 1.60 1.47", "S -2.77 1.60 -1.47", "Mo 2.21 -3.23 0.00", "Mo 3.90 -0.30 0.00", "Mo 2.19 2.62 0.00", "Mo -1.17 -3.21 0.00"], "next_states_found": [{"higher_by_eV": {"HSE06": 0.16}, "net_spin_μB": 1, "structure": "One Mo lies 0.61 Å along the normal and 1.02 Å sideways from a site of Mo, with 6 S at 2.33 (×2), 2.60 (×3) and 2.84 Å, 1 Ti at 2.50 Å and 4 Mo at 2.74 (×2) and 3.63 (×2) Å. From it, that site's other neighbours are 1 S at 4.58 Å. One Ti lies 1.23 Å along the normal and 0.58 Å sideways from a site of Mo, with 4 S at 2.22 and 2.36 (×3) Å and 5 Mo at 2.50, 3.05 (×2) and 3.69 (×2) Å. The sheet bends by 0.2 Å across the cell."}, {"higher_by_eV": {"HSE06": 0.18}, "net_spin_μB": 3, "structure": "One Mo lies 1.09 Å along the normal from a site of Mo, with 3 S at 2.29 Å, 1 Ti at 2.43 Å and 6 Mo at 3.55 Å. From it, that site's other neighbours are 3 S at 3.57 Å. One Ti lies 1.34 Å along the normal from a site of Mo, with 3 S at 2.29 Å and 7 Mo at 2.43 and 3.64 (×6) Å."}]}, {"charge": 0, "method": "HSE06", "net_spin_μB": 0, "structure": "One Mo lies in the sheet's middle plane, in a hollow, with 1 Ti at 2.40 Å, 6 S at 2.43 (×4) and 2.46 (×2) Å and 2 Mo at 2.44 Å. One Ti lies 0.59 Å sideways from a site of Mo, with 6 S at 2.28 (×2) and 2.81 (×4) Å and 5 Mo at 2.40, 2.92 (×2) and 3.40 (×2) Å.", "Bader_charges_e": ["Mo +0.99", "Ti +1.56"], "one_electron_levels_in_the_gap_eV": {"HSE06": ["1.26: empty, 79% on Mo, 21% on S"], "r²SCAN+rVV10 with spin–orbit coupling": ["0.82 (×2): empty"]}, "nearest_atoms": ["Mo -1.04 0.60 0.00", "Ti 1.04 -0.60 0.00", "S 2.43 -1.40 -1.62", "S 2.43 -1.40 1.62", "S 0.51 1.72 1.49", "S 0.51 1.72 -1.49", "S -1.24 -1.31 1.49", "S -1.24 -1.31 -1.49", "Mo -1.08 3.04 0.00", "Mo -3.17 -0.58 0.00", "S -2.73 1.58 1.49", "S -2.73 1.58 -1.49", "Mo 2.25 -3.26 0.00", "Mo 3.95 -0.32 0.00", "Mo 2.25 2.58 0.00", "Mo -1.11 -3.24 0.00"], "next_states_found": [{"higher_by_eV": {"HSE06": 0.48}, "net_spin_μB": 0, "structure": "One Mo lies 0.56 Å along the normal and 0.99 Å sideways from a site of Mo, with 6 S at 2.32 (×2), 2.58 (×2), 2.66 and 2.95 Å, 1 Ti at 2.40 Å and 4 Mo at 2.75 (×2) and 3.58 (×2) Å. From it, that site's other neighbours are 1 S at 4.52 Å. One Ti lies 1.16 Å along the normal and 0.58 Å sideways from a site of Mo, with 4 S at 2.24 and 2.38 (×3) Å and 5 Mo at 2.40, 3.06 (×2) and 3.64 (×2) Å. The sheet bends by 0.2 Å across the cell."}, {"higher_by_eV": {"HSE06": 0.52}, "net_spin_μB": 2, "structure": "One S lies 0.55 Å outwards and 0.92 Å sideways from a site of S, with 1 Ti at 2.24 Å and 2 Mo at 2.49 and 2.60 Å. From it, that site's other neighbours are 1 Mo at 4.26 Å. One Ti lies 0.19 Å inwards and 1.29 Å sideways from a site of S, with 4 S at 2.24, 2.41 (×2) and 2.48 Å and 4 Mo at 2.46, 2.61, 3.03 and 3.53 Å. Of the host's atoms, these have drawn together: Mo–Mo from 3.28 to 2.92 Å. The sheet bends by 0.2 Å across the cell."}]}, {"charge": -1, "method": "HSE06", "net_spin_μB": 1, "structure": "One Mo lies in the sheet's middle plane, in a hollow, with 1 Ti at 2.39 Å, 6 S at 2.43 Å and 2 Mo at 2.46 Å. One Ti lies 0.56 Å sideways from a site of Mo, with 6 S at 2.28 (×2) and 2.80 (×4) Å and 5 Mo at 2.39, 2.93 (×2) and 3.41 (×2) Å.", "largest_moments_μB": ["Mo 0.70", "Mo 0.08"], "Bader_charges_e": ["Mo +0.99", "Ti +1.56"], "one_electron_levels_in_the_gap_eV": {"HSE06": ["0.59: up, filled, 77% on Mo, 22% on S"], "r²SCAN+rVV10 with spin–orbit coupling": ["0.00: filled", "0.04: filled", "0.63: filled"]}, "charge_correction_eV": 0.66, "nearest_atoms": ["Mo -1.03 0.60 0.00", "Ti 1.03 -0.60 0.00", "S 2.43 -1.40 1.61", "S 2.43 -1.40 -1.62", "S -2.70 1.56 -1.49", "S -2.70 1.56 1.49", "S 0.53 1.72 1.48", "S 0.53 1.72 -1.48", "S -1.23 -1.32 1.48", "S -1.23 -1.32 -1.48", "Mo -1.06 3.05 0.00", "Mo -3.17 -0.61 0.00", "Mo 2.27 -3.26 0.00", "Mo 3.96 -0.33 0.00", "Mo 2.27 2.58 0.00", "Mo -1.10 -3.25 0.00"], "next_states_found": [{"higher_by_eV": {"HSE06": 0.27}, "net_spin_μB": 1, "structure": "One S lies 0.53 Å outwards and 0.90 Å sideways from a site of S, with 1 Ti at 2.25 Å and 2 Mo at 2.49 and 2.59 Å. From it, that site's other neighbours are 1 Mo at 4.28 Å. One Ti lies 0.28 Å inwards and 1.29 Å sideways from a site of S, with 5 S at 2.25, 2.41, 2.44 (×2) and 3.17 Å and 4 Mo at 2.42, 2.60, 3.00 and 3.51 Å. Of the host's atoms, these have drawn together: Mo–Mo from 3.28 to 2.87 Å. The sheet bends by 0.2 Å across the cell. Its moments are opposed (a broken-symmetry state), so this isn't a true gap between multiplets."}, {"higher_by_eV": {"HSE06": 0.42}, "net_spin_μB": 3, "structure": "One S lies 0.53 Å outwards and 0.91 Å sideways from a site of S, with 1 Ti at 2.27 Å and 2 Mo at 2.48 and 2.56 Å. From it, that site's other neighbours are 1 Mo at 4.32 Å. One Ti lies 0.25 Å inwards and 1.30 Å sideways from a site of S, with 5 S at 2.27, 2.40, 2.43, 2.45 and 3.03 Å and 4 Mo at 2.42, 2.63, 3.04 and 3.53 Å. Of the host's atoms, these have drawn together: Mo–Mo from 3.28 to 2.87 Å. The sheet bends by 0.2 Å across the cell."}]}], "lowest_neutral_shapes_of_the_search": [{"method": "r²SCAN+rVV10, roughly, in the small cell", "above_the_lowest_eV": 0.0, "net_spin_μB": 0, "structure": "One Mo lies in the sheet's middle plane, in a hollow, with 1 Ti at 2.38 Å, 2 Mo at 2.43 Å and 6 S at 2.44 (×4) and 2.48 (×2) Å. One Ti lies 0.58 Å sideways from a site of Mo, with 6 S at 2.28 (×2), 2.74 (×2) and 2.87 (×2) Å and 5 Mo at 2.38, 2.86, 2.93, 3.33 and 3.48 Å. Of the host's atoms, these have drawn together: Mo–Mo from 3.30 to 2.92 Å, Mo–Mo from 3.30 to 2.93 Å, Mo–Mo from 3.30 to 2.94 Å and Mo–Mo from 3.30 to 2.95 Å."}, {"method": "r²SCAN+rVV10, roughly, in the small cell", "above_the_lowest_eV": 0.12, "net_spin_μB": 0, "structure": "One Mo lies 0.58 Å along the normal and 0.99 Å sideways from a site of Mo, with 6 S at 2.32 (×2), 2.60 (×2), 2.64 and 2.99 Å, 1 Ti at 2.40 Å and 4 Mo at 2.75 (×2) and 3.59 (×2) Å. From it, that site's other neighbours are 1 S at 4.53 Å. One Ti lies 1.18 Å along the normal and 0.57 Å sideways from a site of Mo, with 4 S at 2.25, 2.37 (×2) and 2.40 Å and 5 Mo at 2.40, 3.06 (×2), 3.64 and 3.66 Å. The sheet bends by 0.2 Å across the cell."}, {"method": "r²SCAN+rVV10, roughly, in the small cell", "above_the_lowest_eV": 0.18, "net_spin_μB": 2, "structure": "One Mo lies 1.06 Å along the normal from a site of Mo, with 3 S at 2.29 Å, 1 Ti at 2.40 Å and 6 Mo at 3.52 (×2) and 3.55 (×4) Å. From it, that site's other neighbours are 3 S at 3.55 (×2) and 3.59 Å. One Ti lies 1.33 Å along the normal from a site of Mo, with 3 S at 2.30 Å and 7 Mo at 2.40, 3.59 (×2), 3.63 (×2) and 3.66 (×2) Å."}, {"method": "r²SCAN+rVV10, roughly, in the small cell", "above_the_lowest_eV": 0.21, "net_spin_μB": 0, "structure": "One S lies 0.61 Å outwards and 0.93 Å sideways from a site of S, with 1 Ti at 2.22 Å and 2 Mo at 2.52 and 2.68 Å. From it, that site's other neighbours are 1 Mo at 4.17 Å. One Ti lies 0.23 Å inwards and 1.25 Å sideways from a site of S, with 4 S at 2.22, 2.41, 2.43 and 2.56 Å and 4 Mo at 2.42, 2.55, 3.00 and 3.42 Å. The sheet bends by 0.1 Å across the cell."}], "the_same_neutral_atoms_as_another_defect": {"lower_by_eV": {"HSE06": 0.08, "r²SCAN+rVV10": 0.2}, "method": "HSE06", "net_spin_μB": 0, "structure": "One S lies 1.22 Å outwards and 0.95 Å sideways from a site of S, with 1 Ti at 2.13 Å and 1 Mo at 2.67 Å. From it, that site's other neighbours are 2 Mo at 3.89 Å. One Ti lies 0.39 Å outwards and 1.00 Å sideways from a site of S, with 3 S at 2.13 and 2.50 (×2) Å and 4 Mo at 2.64 (×2), 3.32 and 3.41 Å."}, "run_times": ["r²SCAN+rVV10 single point in our DFT code (48 atoms): 20 s on 4 vCPUs (AMD EPYC).", "r²SCAN+rVV10 rough relaxations of the search, up to eight in turn, in our DFT code, 22 runs (49 atoms): 95 to 1,272 s each on 4 vCPUs (AMD EPYC 9755).", "relaxations with a learned potential, and not DFT (49 atoms): 10 s on one shared H100.", "r²SCAN+rVV10 single point in our DFT code, 7 runs (108 to 109 atoms): 23 to 171 s each on 16 vCPUs (AMD EPYC, AMD EPYC 9755).", "r²SCAN+rVV10 relaxation in our DFT code, 21 runs (109 atoms): 92 to 664 s each on 16 vCPUs (AMD EPYC 9755).", "HSE06 single point in our DFT code (108 atoms): 11 s on one H200.", "HSE06 relaxation in our DFT code, 22 runs (109 atoms): 12 to 36 s each on one H100.", "r²SCAN+rVV10 search for a lower electronic state in our DFT code, 8 runs (109 atoms): 362 to 1,142 s each on 16 vCPUs (AMD EPYC 9755).", "HSE06 search for a lower electronic state in our DFT code, 8 runs (109 atoms): 34 to 171 s each on one H100.", "screened hybrid single point in our DFT code (108 atoms): 22 s on one H200.", "screened hybrid single point with a search for a lower electronic state in our DFT code, 5 runs (109 atoms): 33 to 123 s each on one H100.", "rev-vdW-DF2 single point in our DFT code (108 atoms): 31 s on 16 vCPUs (AMD EPYC).", "rev-vdW-DF2 relaxation with a search for a lower electronic state in our DFT code, 5 runs (109 atoms): 118 to 363 s each on 16 vCPUs (AMD EPYC 9755).", "r²SCAN+rVV10 spin–orbit single point in our DFT code (108 atoms): 16 s on one H200.", "r²SCAN+rVV10 spin–orbit single point with a search for a lower electronic state in our DFT code, 5 runs (109 atoms): 16 to 35 s each on one H100."]}